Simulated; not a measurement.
{"formula": "RbK2In3I6", "space_group": "C2/m", "property": "relaxed structure and formation energy", "method": {"name": "r²SCAN+rVV10", "program": "our DFT code"}, "notes": ["A learned potential took the relaxation's first steps, and DFT finished it. No distortion of lower symmetry was looked for, except any that an order of spins or orbitals brings, so the crystal may be unstable against one.", "The values with spin–orbit coupling rest on a further run, with no atom moved. All the others leave it out. In our tests on six compounds, our DFT code and VASP differed by 0.01 eV per atom on average in the coupling's effect on the formation energy.", "The hull is built from a list of measured and predicted phases of these elements, in the same method. Most of those were relaxed by a learned potential and then loosely by DFT, which in a few left the potential's cell as it was.", "A label such as In1 counts that element's sites, in the structure's order.", "The formation energy is relative to bcc Rb, bcc K, fcc In and solid I₂.", "Our list of phases has no other structure of this formula, so none was compared.", "The gap of a halide in r²SCAN+rVV10 is typically 25 to 35% too narrow, by our tests."], "structure": {"cell": {"a": 21.646, "b": 4.952, "c": 9.96, "beta": 103.31}, "sites": [["Rb", "2a", 0, 0, 0], ["K", "4i", 0.332, 0, 0.6626], ["In", "2c", 0, 0, 0.5], ["In", "4i", 0.334, 0, 0.1666], ["I", "4i", 0.1666, 0, 0.5871], ["I", "4i", 0.1722, 0, 0.0891], ["I", "4i", 0.4973, 0, 0.7394]], "relaxed_in": "r²SCAN+rVV10", "before_relaxation": {"source": "a calculated one from the Alexandria database", "space_group": "C2/m", "cell": {"a": 22.082, "b": 5.064, "c": 10.137, "beta": 103.19}, "sites": [["Rb", "2a", 0, 0, 0], ["K", "4i", 0.3315, 0, 0.6649], ["In", "2c", 0, 0, 0.5], ["In", "4i", 0.3327, 0, 0.1677], ["I", "4i", 0.1651, 0, 0.5836], ["I", "4i", 0.1713, 0, 0.0862], ["I", "4i", 0.4977, 0, 0.7365]]}}, "values": {"formation_energy_eV_per_atom": -1.065, "energy_above_hull_meV_per_atom": 46, "cohesive_energy_eV_per_atom": 2.68, "band_gap_eV": 2.72, "gap_is_direct": true, "least_direct_gap_eV": 2.72, "density_g_per_cm3": 4.06, "volume_Å3_per_atom": 43.3, "magnetic_order": "none", "formation_energy_with_spin_orbit_eV_per_atom": -1.049, "band_gap_with_spin_orbit_eV": 2.63, "least_direct_gap_with_spin_orbit_eV": 2.63, "dimensions_of_bonding": 3, "is_polar": false, "nearest_neighbours_Å": {"In–I": 3.41, "K–I": 3.48, "Rb–I": 3.58}, "neighbours": {"Rb": "6 I (4 at 3.58 and 2 at 3.63 Å) [RbI₆ octahedron]", "K": "6 I (2 at 3.48 and 4 at 3.52 Å) [KI₆ octahedron]", "In1": "6 I (4 at 3.45 and 2 at 3.51 Å) [InI₆ octahedron]", "In2": "6 I at 3.41 to 3.56 Å [InI₆ octahedron]", "I1": "3 K (1 at 3.48 and 2 at 3.52 Å) and 3 In (2 at 3.49 and 1 at 3.51 Å)", "I2": "3 In (1 at 3.41 and 2 at 3.53 Å), 2 K at 3.52 Å and 1 Rb at 3.63 Å", "I3": "3 In (2 at 3.45 and 1 at 3.56 Å), 1 K at 3.48 Å and 2 Rb at 3.58 Å"}, "lowest_mixture_of_other_formulas": [{"formula": "InI", "space_group": "Cmcm", "share_of_atoms": 0.5, "formation_energy_eV_per_atom": -0.522, "structure_is_from": "the Materials Project"}, {"formula": "KI", "space_group": "Fm-3m", "share_of_atoms": 0.333, "formation_energy_eV_per_atom": -1.693, "structure_is_from": "the Materials Project"}, {"formula": "RbI", "space_group": "Fm-3m", "share_of_atoms": 0.167, "formation_energy_eV_per_atom": -1.71, "structure_is_from": "the Materials Project"}], "energy_above_that_mixture_meV_per_atom": 46}, "notes_on_the_results": {"notes": ["Through its 6 I, each In shares edges with 6 In. That count leaves out Rb and K.", "No moments survive from a start with parallel spins.", "The band gap is direct, at the zone-boundary point k = (1, 0, −0.5). Here k is in the reciprocal axes of the conventional cell."], "on_the_method": {"known_error": "On compounds with a large volume per atom in our tests, it missed measured formation enthalpies by 0.06 eV per atom and volumes by 1.7% on average. Its competing phases and elements may have used any of our builds. Put on one zero, their energies agreed within 0.13 meV per atom in nine of ten, but about one magnetic run in fifty ended in another state."}}, "run_times": {"relaxation_and_ground_state": ["The learned potential PET-MAD, first guess at the structure, which DFT may not use (12 atoms): 9 s on 4 vCPUs (AMD EPYC).", "Our DFT code, r²SCAN+rVV10 single point, 2 runs (12 atoms): 12 s (15 k-points) and 32 s (24 k-points, spin-polarised) on 4 vCPUs (Intel Xeon).", "Our DFT code, r²SCAN+rVV10 relaxation, 2 runs (12 atoms): 18 s (24 k-points, 6 steps) and 28 s (96 k-points, 2 steps) on 16 vCPUs (Intel Xeon).", "Our DFT code, r²SCAN+rVV10 single point with band energies, 2 runs (12 atoms, 24 k-points): 12 s (bands at 26 k-points) and 17 s (bands at 62 k-points) on 16 vCPUs (Intel Xeon).", "Our DFT code, r²SCAN+rVV10+SOC single point with band energies (12 atoms, 15 k-points, bands at 12 k-points): 19 s on 16 vCPUs (Intel Xeon).", "Together these used 29 vCPU-minutes."]}}